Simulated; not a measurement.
{"formula": "MgHfCo2", "space_group": "P4/mmm", "property": "altermagnetism and spin splitting", "method": {"name": "r²SCAN", "program": "dft", "known_error": "Its classing of a given order agreed with a second analysis for all 137 antiferromagnets in our tests, so it is as sure as the calculated order and structure."}, "notes": ["In the calculated order, spins are opposed in all of the Co–Co pairs at 2.93 Å and in none at 3.14 Å. The real crystal's pattern can be another.", "The values leave out spin–orbit coupling.", "The remaining notes are on the crystal's structure and ground state.", "r²SCAN puts the magnetic metals Cr, Fe and Co too low in energy beside many of their compounds, so one that has been made can seem unstable, most of all where that element is among its competing phases.", "r²SCAN can give a metal moments that are too large, or that the real one lacks, and can choose the wrong order."], "structure": {"cell": {"a": 3.142, "c": 6.104}, "sites": [["Mg", "1a", 0, 0, 0], ["Hf", "1b", 0, 0, 0.5], ["Co", "2h", 0.5, 0.5, 0.2603]], "relaxed_in": "r²SCAN", "starting_structure": "a calculated one from the Alexandria database"}, "values": {"is_altermagnet": false, "largest_spin_moment_within_a_sphere_μB": 1.26}, "ground_state": {"method": "r²SCAN", "program": "dft", "energy_above_hull_meV_per_atom": 66, "magnetic_order": "antiferromagnetic"}, "notes_on_the_results": {"notes": ["It isn't an altermagnet, since an inversion takes one spin's atoms to the other's, which makes the two spins' bands the same at every k-point. None of the orders that were searched is one."]}}